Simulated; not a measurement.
{"formula": "TiCo4Al3", "space_group": "I4/mmm", "property": "altermagnetism and spin splitting", "method": {"name": "r²SCAN", "program": "dft", "known_error": "Its classing of a given order agreed with a second analysis for all 137 antiferromagnets in our tests, so it is as sure as the calculated order and structure."}, "notes": ["The remaining notes are on the crystal's structure and ground state.", "r²SCAN puts the magnetic metals Cr, Fe and Co too low in energy beside many of their compounds, so one that has been made can seem unstable, most of all where that element is among its competing phases.", "r²SCAN can give a metal moments that are too large, or that the real one lacks, and can choose the wrong order."], "values": {"is_altermagnet": false, "largest_spin_moment_within_a_sphere_μB": 0.85}, "structure": {"cell": {"a": 4.096, "c": 11.3}, "sites": [["Ti", "2a", 0, 0, 0], ["Co", "8g", 0, 0.5, 0.1262], ["Al", "2b", 0, 0, 0.5], ["Al", "4e", 0, 0, 0.2518]], "relaxed_in": "r²SCAN", "starting_structure": "a calculated one from the Alexandria database"}, "ground_state": {"method": "r²SCAN", "program": "dft", "energy_above_hull_meV_per_atom": 14, "magnetic_order": "antiferromagnetic"}, "notes_on_the_results": {"notes": ["In the calculated order, spins are opposed in all of the Co–Co pairs at 2.80 Å and in all at 2.85 Å. The real crystal's pattern can be another.", "It isn't an altermagnet, since an inversion takes one spin's atoms to the other's, which makes the two spins' bands the same at every k-point. None of the orders that were searched is one."]}}